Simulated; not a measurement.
{"formula": "TiIrPtZn", "space_group": "I-4m2", "property": "optical response and colour of a metal", "method": {"name": "r²SCAN", "program": "dft", "known_error": "In our tests on 21 metals, its reflectance near 633 nm missed the measured one by 4 percentage points in the median, but by 19 to 28 in copper, TiN and AuAl₂, and in an earlier test by 38 in VN."}, "notes": ["The spectrum is that of independent particles, without local fields or spin–orbit coupling. The free electrons' damping isn't calculated, but taken as 0.1 eV. The transitions between bands are smeared by 0.1 eV, and their lifetimes, which would smooth peaks and dips, are left out.", "A reflectance is a flat surface's at normal incidence, and the colour is that of its mirror reflection in daylight. They and ε are means over polarisations. The film is free-standing and has that mean ε, and the sunlight is AM1.5G. The sphere is far smaller than the wavelength, and a value for a range is a mean over photon energy. The dip is the lowest clear local minimum from 390 to 750 nm, and its place is only rough.", "The lowest plasmon is taken as the first energy at which ε₁ rises through zero with an ε₂ under 2, or under 5 if that zero is sharp. The strongest peak of energy loss can lie far higher. Over 8 eV ε₁ often grazes zero, so the plasmon can be many eV wide, and another zero could have counted. Its energy hasn't been tested against measurement."], "structure": {"cell": {"a": 4.038, "c": 7.059}, "sites": [["Ti", "2a", 0, 0, 0], ["Ir", "2c", 0, 0.5, 0.25], ["Pt", "2d", 0, 0.5, 0.75], ["Zn", "2b", 0, 0, 0.5]], "relaxed_in": "r²SCAN", "starting_structure": "a calculated one from the Alexandria database"}, "values": {"unscreened_plasma_energy_of_free_electrons_eV": 5.25, "least_unscreened_plasma_energy_over_polarisations_eV": 2.91, "polarisation_of_plasmon_and_onset": "along c", "lowest_plasmon_eV": 13.66, "interband_onset_eV": null, "reflectance_percent": {"450 nm": 54, "550 nm": 53, "633 nm": 53, "650 nm": 53}, "permittivity_at_633_nm": {"ε1": 17, "ε2": 27}, "dip_in_reflectance": {"wavelength_nm": 700, "reflectance_percent": 52}, "interband_ε2": {"0.5 eV": 12, "0.75 eV": 11, "1 eV": 13, "1.25 eV": 16, "1.5 eV": 16, "2 eV": 28, "3 eV": 22, "5 eV": 9.6}, "colour_CIELAB": {"L*": 78, "a*": 0, "b*": 0, "C*": 0}, "sunlight_absorbed_by_an_opaque_piece_percent": 43, "daylight_through_a_10_nm_film_percent": 15, "width_of_hyperbolic_range_eV": 0.84, "absorption_of_a_small_sphere_in_water_um2_per_um3": {"400 to 700 nm": 9.4, "700 to 1350 nm": 3.9}, "mean_interband_ε2_from_800_to_2500_nm": 13}, "ground_state": {"method": "r²SCAN", "program": "dft", "energy_above_hull_meV_per_atom": 4, "magnetic_order": "none"}, "notes_on_the_results": {"notes": ["The free electrons' plasma energy is 5.25 eV (2.9 across c and 8.1 along c). The plasmon is given for light polarised along c, where the crystal conducts best. That polarisation's ε₁ first rises through zero at 1.81 eV, but with an ε₂ of 12 that is too damped to count as a plasmon. The lowest zero that is sharp, or has little loss, is the plasmon at 13.66 eV.", "Up to 8 eV, the mean ε₂ of the transitions between bands has a local peak of 29 at 2.4 eV. For light polarised along c, the ε₂ of the transitions between bands is already over 1 at 0.3 eV, the lowest energy that is looked at, so no onset is given. A clear window, in which it stays under 1 just above the plasmon, is looked for only where the plasmon lies under 5 eV.", "At 633 nm, by axis, ε is 24 + 35i across c and 1.7 + 13i along c. Depending on the polarisation, it reflects 58% across c and 44% along c, a contrast of 14 points.", "The absorption of a small sphere of it in water has no strong, clear peak between 0.5 and 5 eV, but rises to 56 μm² per μm³ by 5 eV. The sphere's plasmon needs ε₁ near −3.5 and a small ε₂.", "From 0.68 eV to 1.52 eV the crystal is hyperbolic: ε₁ is negative for one polarisation and positive for another, and in both larger in size than ε₂. The loss matters least at 0.88 eV, where ε is 24 + 15i across c and −66 + 19i along c. Its lower end is set by the positive ε₁, and just beyond it ε is 14 + 14i across c. Its upper end is set by the negative ε₁, and just beyond it ε is −9.1 + 9.2i along c."]}, "run_times": {"this_property": ["r²SCAN single point with independent-particle optics (4 atoms, 972 k-points, 486-point k-mesh for the optics, 64 bands, k·p interpolation between the k-points): 41 s on 4 vCPUs (AMD EPYC)."]}}